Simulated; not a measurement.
{"formula": "GaAl2N3", "space_group": "Cm", "property": "electric field gradients and quadrupole couplings", "method": {"name": "r²SCAN", "program": "dft", "known_error": "In our tests on 74 crystals, 83 quadrupole couplings of various elements lay typically 10% from the measured ones, and within 25% four times in five, though small ones can be far off."}, "notes": ["The gradients are for atoms at rest. Vzz is the tensor's principal value of largest size. A coupling is the size of eQVzz/h, for the isotope's tabulated quadrupole moment Q (Stone, IAEA, INDC(NDS)-0833, 2021). A site's number counts its element's sites in the structure's order.", "The remaining notes are on the crystal's structure and ground state.", "The gap in r²SCAN is typically 20 to 30% too narrow, by our tests."], "caution": "Some of these results are doubtful; see the notes after them.", "values": {"sites": {"Ga1": {"Vzz_1e21_V_per_m2": 1.05, "asymmetry": 0.66, "isotope": "69Ga", "quadrupole_coupling_size_MHz": 4.32, "highest_NQR_line_MHz": 2.31}, "Ga2": {"Vzz_1e21_V_per_m2": 1.07, "asymmetry": 0.06, "isotope": "69Ga", "quadrupole_coupling_size_MHz": 4.41, "highest_NQR_line_MHz": 2.2}, "Al1": {"Vzz_1e21_V_per_m2": 0.42, "asymmetry": 0.19, "Vzz_axis": "towards a neighbouring N", "isotope": "27Al", "quadrupole_coupling_size_MHz": 1.5, "highest_NQR_line_MHz": 0.446}, "Al2": {"Vzz_1e21_V_per_m2": 0.36, "asymmetry": 0.75, "Vzz_axis": "at 16° to its shortest bond (to N)", "isotope": "27Al", "quadrupole_coupling_size_MHz": 1.28, "highest_NQR_line_MHz": 0.354}, "Al3": {"Vzz_1e21_V_per_m2": 0.51, "asymmetry": 0.4, "Vzz_axis": "at 89° to its shortest bond (to N)", "isotope": "27Al", "quadrupole_coupling_size_MHz": 1.82, "highest_NQR_line_MHz": 0.53}, "Al4": {"Vzz_1e21_V_per_m2": 0.32, "asymmetry": 0.44, "Vzz_axis": "towards a neighbouring N", "isotope": "27Al", "quadrupole_coupling_size_MHz": 1.12, "highest_NQR_line_MHz": 0.324}, "N1": {"Vzz_1e21_V_per_m2": 1.78, "asymmetry": 0.03, "isotope": "14N", "quadrupole_coupling_size_MHz": 0.88, "highest_NQR_line_MHz": 0.666}, "N2": {"Vzz_1e21_V_per_m2": 1.82, "asymmetry": 0.01, "isotope": "14N", "quadrupole_coupling_size_MHz": 0.9, "highest_NQR_line_MHz": 0.678}, "N3": {"Vzz_1e21_V_per_m2": 1.78, "asymmetry": 0.05, "isotope": "14N", "quadrupole_coupling_size_MHz": 0.881, "highest_NQR_line_MHz": 0.672}, "N4": {"Vzz_1e21_V_per_m2": -1.74, "asymmetry": 0.84, "isotope": "14N", "quadrupole_coupling_size_MHz": 0.859, "highest_NQR_line_MHz": 0.825}, "N5": {"Vzz_1e21_V_per_m2": -0.141, "asymmetry": 0.29, "isotope": "14N", "quadrupole_coupling_size_MHz": 0.07, "highest_NQR_line_MHz": 0.057}, "N6": {"Vzz_1e21_V_per_m2": -1.59, "asymmetry": 0.17, "isotope": "14N", "quadrupole_coupling_size_MHz": 0.786, "highest_NQR_line_MHz": 0.623}}}, "structure": {"cell": {"a": 11.475, "b": 3.131, "c": 7.414, "beta": 104.81}, "sites": [["Ga", "2a", 0, 0, 0], ["Ga", "2a", 0.3325, 0, 0.6641], ["Al", "2a", 0.0556, 0, 0.6086], ["Al", "2a", 0.3866, 0, 0.2773], ["Al", "2a", 0.6655, 0, 0.3325], ["Al", "2a", 0.7208, 0, 0.945], ["N", "2a", 0.1281, 0, 0.8691], ["N", "2a", 0.1785, 0, 0.4785], ["N", "2a", 0.4621, 0, 0.5367], ["N", "2a", 0.5144, 0, 0.1574], ["N", "2a", 0.7913, 0, 0.2067], ["N", "2a", 0.8451, 0, 0.8202]], "relaxed_in": "r²SCAN", "starting_structure": "a calculated one from the Materials Project"}, "ground_state": {"method": "r²SCAN", "program": "dft", "energy_above_hull_meV_per_atom": 6, "magnetic_order": "none"}, "notes_on_the_results": {"notes": ["By Löwdin's projections, Al1's p orbital along the axis of Vzz holds 0.43 electrons, and the two across it 0.45 each on average; Al2's p orbital along the axis of Vzz holds 0.43 electrons, and the two across it 0.45 each on average; Al3's p orbital along the axis of Vzz holds 0.44 electrons, and the two across it 0.44 each on average. These counts move charge from anions to cations, so they compare only between sites with like neighbours, and to about 0.03 electron. In our tests an imbalance of under 0.2 electron followed the gradient poorly.", "Where the asymmetry is near 1, Vzz's sign and axis say little."]}, "run_times": {"this_property": ["r²SCAN single point with electric field gradients (12 atoms, 375 k-points): 23 s on 4 vCPUs (AMD EPYC).", "r²SCAN single point (12 atoms, 375 k-points): 25 s on 4 vCPUs (AMD EPYC).", "Together these used 3.2 vCPU-minutes."]}}